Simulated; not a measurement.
{"formula": "Be2TeS", "space_group": "I-42d", "property": "point defect", "of": {"defect": "Li on Be's site"}, "method": {"name": "DD-RSH-CAM supercell at one k-point, with the atoms held where r²SCAN left them after a search in PBEsol, and corrected for its size", "program": "VASP 6.6.1, with our DFT code for the band gap and the permittivities, and pydefect 0.10.1 for the correction", "known_error": "Four deep acceptors' levels were 0.4 to 1.2 eV deeper than measured."}, "notes": ["Charges from +3 to −1 were calculated, in a supercell of 48 atoms whose images lie 9.8 Å apart. There, at one mean-value k-point, away from Γ, VASP relaxed 15 defect structures with PBEsol, and then, with r²SCAN, the best at each charge that the defect held. A relaxation stops, often at its first step in the second functional, once it is predicted to gain under 4 meV more in the first or 8 meV in the second, and that gain is counted. One that runs out of steps may have up to 50 meV left. The size correction (after Kumagai and Oba) uses a static permittivity of 8.0 to 8.1 by axis.", "Only the nearest neighbours are listed, so longer bonds may be left out.", "The remaining notes are on the crystal's structure and ground state.", "The gap in r²SCAN is typically 20 to 30% too narrow, by our tests.", "With spin–orbit coupling a gap in r²SCAN is usually too narrow, so it needn't be nearer the real one than the gap without."], "values": {"host_band_gap_eV": 3.33, "stable_charges": [0, -1], "further_charges_may_be_stable": true, "transition_levels": [{"charges": "0/-1", "above_valence_band_eV": 0.68, "below_conduction_band_eV": 2.65}]}, "structure": {"cell": {"a": 5.266, "c": 10.492}, "sites": [["Be", "8d", 0.2965, 0.25, 0.125], ["Te", "4a", 0, 0, 0], ["S", "4b", 0, 0, 0.5]], "relaxed_in": "r²SCAN", "starting_structure": "a calculated one from the Alexandria database"}, "ground_state": {"method": "r²SCAN", "program": "our DFT code", "energy_above_hull_meV_per_atom": 72, "magnetic_order": "none"}, "notes_on_the_results": {"notes": ["VASP then ran DD-RSH-CAM on three of the defect's structures and on the perfect cell, with the atoms held. Those are the states that were stable in r²SCAN or might become so, and the hybrid hasn't tested any other charge. The valence-band top is the perfect cell's highest level, moved by r²SCAN's step from its k-point to the true top, and the gap of 3.3 eV is DD-RSH-CAM's by our DFT code. These values leave out spin–orbit coupling, which narrows the ground state's gap by 0.12 eV. DD-RSH-CAM's share of exact exchange falls from 100% at short range to 16% at long range, which is the inverse of the crystal's electronic permittivity, and is half way between at 0.4 Å.", "As the Fermi level rises through the gap, the defect's charge goes from 0 to −1. (0/−1) lies 0.68 eV above the valence-band top and 2.65 eV below the conduction-band bottom. No positive state was found to be stable in the gap (but no starting structure put a second hole into the first one's distortion).", "Counting from the valence-band top, the study from r²SCAN's energies, in HSE06's gap of 3.0 eV, has (0/−1) at 0.74 eV. That puts (0/−1) 2.25 eV below HSE06's conduction-band bottom. That study's energy at a charge of 0 isn't plain r²SCAN's, whose self-interaction tends to spread a carrier. The trapped hole's energy is taken from its orbital, as calculated in the same structure without that carrier.", "At a charge of −1, it has 2 S at 2.30 Å and 2 Te at 2.59 Å, where Be had 2 S at 2.15 Å and 2 Te at 2.43 Å. At a charge of 0, with one unpaired electron and 68% of the atoms' spin on two Te, it has 2 S at 2.29 to 2.32 Å and 2 Te at 2.60 to 2.81 Å, where Be had 2 S at 2.15 Å and 2 Te at 2.43 Å.", "With self-interaction taken out, the study in r²SCAN traps a hole 0.74 eV from the valence-band top, at a charge of 0. Methods can differ by half an eV or more on such a carrier, even on one structure."]}, "run_times": {"this_property": ["Our DFT code, r²SCAN DFPT permittivity and Born charges with their ground state (8 atoms, 5×5×5 k-mesh, further k-points of its own for the field's response): 10 s on 16 vCPUs (AMD EPYC).", "Our DFT code, RPA@r²SCAN dielectric matrix at one q-point with its ground state (8 atoms, 9 k-points, 1,306 empty bands, 150 eV screening cutoff): 67 s on 16 vCPUs (Intel Xeon).", "Our DFT code, DD-RSH-CAM single point (8 atoms, 75 k-points): 11 s on 16 vCPUs (AMD EPYC).", "Our DFT code, DD-RSH-CAM's screened stand-in single point with band energies (8 atoms, 75 k-points, bands at 1 k-point): 43 s on 16 vCPUs (Intel Xeon).", "Our DFT code, HSE06 single point with band energies (8 atoms, 75 k-points, bands at 1 k-point): 39 s on 16 vCPUs (Intel Xeon).", "Our DFT code, r²SCAN single point with band energies (8 atoms, 147 k-points, bands at 4 k-points): 8 s on 4 vCPUs (Intel Xeon).", "Our DFT code, r²SCAN DFPT Γ-point phonons, permittivity and Born charges with their ground state (8 atoms, 5×5×5 k-mesh, further k-points of its own for the field's response): 18 s on 16 vCPUs (AMD EPYC).", "pydefect, finite-size charge corrections, 23 runs: 2 to 3 s each on 4 vCPUs (Intel Xeon), summing to 53 s.", "Its runs, timed or not, include those on the perfect crystal, and the semilocal search for the defect's structures."]}}